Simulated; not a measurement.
{"formula": "V3CrIn2C2", "space_group": "P3m1", "property": "magnetic moments under pressure", "method": {"name": "r²SCAN, from cells of slightly less and more volume with the shape and atoms relaxed, at 0 K", "program": "dft", "known_error": "In our tests of r²SCAN on three strongly magnetic metals, the net moment's fall with pressure was within 12% of the measured one in two of them, but three times too small in YFe₂, and in 29 crystals whose d ln m/d ln V was 1 or more, another meta-GGA found no magnetic order in half, and typically differed by a factor of two in the rest."}, "notes": ["The remaining notes are on the crystal's structure and ground state.", "r²SCAN puts the magnetic metals Cr, Fe and Co too low in energy beside many of their compounds, so one that has been made can seem unstable, most of all where that element is among its competing phases.", "r²SCAN can give a metal moments that are too large, or that the real one lacks, and can choose the wrong order."], "caution": "The crystal's structure or ground state is in some doubt; see the notes after the results.", "structure": {"cell": {"a": 3.038, "c": 13.421}, "sites": [["V", "1a", 0, 0, 0], ["V", "1a", 0, 0, 0.3467], ["V", "1b", "1/3", "2/3", 0.5007], ["Cr", "1b", "1/3", "2/3", 0.8499], ["In", "1a", 0, 0, 0.6748], ["In", "1b", "1/3", "2/3", 0.1736], ["C", "1c", "2/3", "1/3", 0.424], ["C", "1c", "2/3", "1/3", 0.9203]], "relaxed_in": "r²SCAN", "starting_structure": "a calculated one from the Open Quantum Materials Database"}, "values": {"log_moment_slope_with_log_volume": 3.5, "hydrostatic_bulk_modulus_GPa": 138}, "ground_state": {"method": "r²SCAN", "program": "dft", "energy_above_hull_meV_per_atom": 65, "magnetic_order": "antiferromagnetic", "kind_of_order_is_decided_in_this_method": false}, "notes_on_the_results": {"notes": ["With 2% less and more volume (steps of 0.02 in ln V), and the shape and atoms relaxed, in the same magnetic order, the pressure changes by +2.91 and −2.63 GPa, which is a bulk modulus of 138 GPa. Each 1% of volume changes a by 0.34% and c by 0.32%.", "The integral of the spin density's size, which is 0.59 μB per atom, changes by −7.39% when squeezed and by +6.61% when stretched, so d ln m/d ln V is 3.50.", "The remaining notes are on the crystal's structure and ground state.", "The magnetic order is undecided, since the lowest states are too close to rank with confidence."]}, "run_times": {"this_property": ["r²SCAN relaxation in a fixed cell, 5 runs (16 atoms, 512 k-points, spin-polarised): from 39 s (3 steps) to 66 s (4 steps) on 16 vCPUs (Intel Xeon), summing to 3.9 min."]}}